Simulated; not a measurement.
{"formula": "CsKTl2I4", "space_group": "P2/m", "property": "band gap", "method": {"name": "HSE06, without phonons or spin–orbit coupling, but for the values that name the coupling", "program": "dft", "known_error": "In our tests on ten halides of Tl or Pb, HSE06 without spin–orbit coupling missed the measured gap by 0.3 eV on average, either way."}, "notes": ["The change that spin–orbit coupling makes to the gap is from HSE06 made self-consistent with it.", "In our tests on five halides of Tl or Pb, HSE06's gap with the coupling was 0.4 to 1.0 eV narrower than the measured one.", "Coordinates of k are in the reciprocal axes of the conventional cell."], "values": {"band_gap_eV": 3.61, "gap_type": "indirect", "valence_top_at": "zone-boundary point k = (0, 0.5, 0.5)", "conduction_bottom_at": "zone-boundary point k = (0.5, 0, 0)", "least_direct_gap_eV": 3.67, "least_direct_gap_at": "zone-boundary point k = (0.5, 0, 0)", "band_gap_with_spin_orbit_eV": 3.27, "gap_type_with_spin_orbit": "indirect, but nearly direct", "least_direct_gap_with_spin_orbit_eV": 3.3}, "structure": {"cell": {"a": 8.786, "b": 5.044, "c": 8.798, "beta": 109.22}, "sites": [["Cs", "1a", 0, 0, 0], ["K", "1f", 0, 0.5, 0.5], ["Tl", "1e", 0.5, 0.5, 0], ["Tl", "1g", 0.5, 0, 0.5], ["I", "2m", 0.2588, 0, 0.7419], ["I", "2n", 0.2676, 0.5, 0.2673]], "relaxed_in": "r²SCAN+rVV10", "starting_structure": "a calculated one from the Alexandria database"}, "ground_state": {"method": "r²SCAN+rVV10", "program": "dft", "energy_above_hull_meV_per_atom": 40, "band_gap_eV": 3.19, "band_gap_with_spin_orbit_eV": 2.84, "magnetic_order": "none"}, "run_times": {"this_property": ["HSE06 single point with band energies, 2 runs (8 atoms): 10 s (12 k-points, bands at 2 k-points) and 16 s (18 k-points, bands at 7 k-points) on 16 vCPUs (Intel Xeon).", "HSE06+SOC single point with band energies (8 atoms, 12 k-points, bands at 2 k-points): 79 s on 16 vCPUs (Intel Xeon).", "Together these used 28 vCPU-minutes."]}}